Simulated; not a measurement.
{"formula": "SrNb2V2O11", "space_group": "R-3m", "property": "elastic stiffness", "method": {"name": "r²SCAN, from the stresses under strains of about 1% with the atoms relaxed, at 0 K", "program": "dft", "known_error": "In our tests of r²SCAN on semiconductors and insulators without moments, the bulk modulus was typically 6% from the measured one (167 crystals), and the shear modulus 4%, mostly too high (57)."}, "notes": ["The constants are the independent ones, in Voigt's notation, with x along a and y in the plane of a and b.", "The first three moduli are a polycrystal's, as Hill's means of Reuss's and Voigt's bounds, and they give the sound speeds and the Debye temperature. The hydrostatic bulk modulus is a single crystal's, in the limit of zero pressure. The minimum conductivity is Cahill's estimate of what vibrations alone would carry in the same solid fully disordered, at high temperature, and isn't the crystal's.", "An elastically stable crystal can still have unstable vibrations.", "The remaining notes are on the crystal's structure and ground state.", "In our tests on thirteen oxides of pentavalent V, the gap in r²SCAN was from 13% narrower than the measured one to 30% wider, and more often wider."], "structure": {"cell": {"a": 5.548, "c": 26.999}, "sites": [["Sr", "3a", 0, 0, 0], ["Nb", "6c", 0, 0, 0.1289], ["V", "6c", 0, 0, 0.3929], ["O", "6c", 0, 0, 0.3325], ["O", "9d", 0.5, 0, 0.5], ["O", "18h", 0.1607, 0.8393, 0.0787]], "relaxed_in": "r²SCAN", "starting_structure": "a calculated one, made by putting other elements into a structure from the Materials Project or the Crystallography Open Database and relaxing it with the learned potential PET-OMat"}, "values": {"bulk_modulus_GPa": 99.7, "shear_modulus_GPa": 41.9, "young_modulus_GPa": 110, "poisson_ratio": 0.32, "elastically_stable": true, "elastic_constants_GPa": {"C11": 184, "C12": 87.1, "C13": 61.2, "C33": 132, "C44": 37.1, "C14": 11.9}, "density_g_per_cm3": 3.82, "hydrostatic_bulk_modulus_GPa": 97.4, "bulk_modulus_bounds_GPa": [97.4, 102], "shear_modulus_bounds_GPa": [40.0, 43.8], "universal_anisotropy_index": 0.53, "bulk_over_shear_modulus": 2.38, "young_moduli_along_x_y_z_GPa": [126, 126, 104], "linear_compressibilities_along_x_y_z_per_TPa": [2.51, 2.51, 5.25], "longitudinal_sound_speed_km_per_s": 6.39, "transverse_sound_speed_km_per_s": 3.31, "mean_sound_speed_km_per_s": 3.71, "debye_temperature_K": 448, "minimum_lattice_thermal_conductivity_W_per_m_K": 1.2}, "ground_state": {"method": "r²SCAN", "program": "dft", "energy_above_hull_meV_per_atom": 5, "magnetic_order": "none"}, "run_times": {"this_property": ["r²SCAN relaxation in a fixed cell for the elastic constants, 5 runs (16 atoms, 108 k-points): from 5 s (2 steps) to 11 s (6 steps) on 16 vCPUs, summing to 45 s."]}}